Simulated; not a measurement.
{"formula": "MgMnIn4S8", "space_group": "R3m", "property": "lattice thermal conductivity", "of": {"temperature_K": 600}, "method": {"name": "the phonons' Boltzmann equation with three-phonon, four-phonon and isotope scattering but none by spins, and wave-like tunnelling between branches, on forces from r²SCAN", "program": "The DFT code, phono3py 4.13 and FourPhonon 1.3, with our own scripts for the force constants", "known_error": "In our test of r²SCAN near 300 K on 7 crystals with such strongly damped phonons, it was typically a factor of 1.4 from the measured value, and mostly too low. None of those was a metal or a magnet, or held hydrogen."}, "notes": ["The crystal is taken as perfectly ordered, and any mixing of its elements on one kind of site, as in a solid solution, would usually lower the conductivity, and greatly if their masses differ widely.", "The conductivity is a mean over directions, for the perfect lattice as it is at 0 K, whether or not that survives to this temperature.", "The strongest bonds set the cubic forces' share, which says little of a loosely held atom.", "The carriers' medians are weighted by the heat that each mode carries, and that of the free path needn't be the product of the other two. These medians follow whichever modes still carry the heat, so more scattering can raise them.", "Branches are counted from the lowest at each wavevector.", "The phonons' mesh has 729 wavevectors, and a listed mode's share of the heat is that of all its equivalent wavevectors together. The modes nearest Γ also stand for the longer waves that the mesh misses, so their shares, and those of the lowest frequencies, depend on the mesh.", "Tunnelling between branches is in the conductivity, and is left out of the shares of the heat and of the medians.", "An element's sites are numbered in the order in which the structure lists them.", "The heat capacity and the diffusivity too are the vibrations' alone.", "Wavevectors q are in the reciprocal axes of the conventional cell.", "The remaining notes are on the crystal's structure and ground state.", "r²SCAN can choose the wrong magnetic order, or give one to a crystal that really has none."], "caution": "Some of these results are doubtful; see the notes after them.", "values": {"conductivity_W_per_m_K": 2.5, "conductivity_by_axis_W_per_m_K": {"a": 2.5, "b": 2.5, "c": 2.5}, "isotopically_pure_conductivity_W_per_m_K": 2.5, "conductivity_in_100_nm_grains_W_per_m_K": 1.5, "conductivity_by_axis_within_one_100_nm_grain_W_per_m_K": {"a": 1.5, "b": 1.5, "c": 1.5}, "frequency_below_which_heat_is_carried_in_100_nm_grains_cm-1": {"50%": 42, "90%": 102}, "percent_of_heat_by_the_lowest_three_branches_in_100_nm_grains": 73, "lattice_thermal_diffusivity_mm2_per_s": 1.4, "isochoric_heat_capacity_MJ_per_m3_K": 1.81, "heat_carriers": {"median_free_path_nm": 63, "median_speed_km_per_s": 2.8, "median_lifetime_ps": 20, "percent_of_heat_capacity_that_carries_half_the_heat": 0.24}, "frequency_below_which_heat_is_carried_cm-1": {"50%": 31, "90%": 75}, "percent_of_heat_by_frequency_cm-1": {"0 to 20": 12, "20 to 40": 51, "40 to 60": 21, "60 to 80": 6, "80 to 100": 3, "100 to 120": 2, "over 120": 4}, "percent_of_heat_by_branch": {"1": 23, "2": 37, "3": 25, "4": 1, "5": 1, "6": 4, "7 to 42": 9}, "modes_that_carry_the_most_heat": [{"branch": 3, "at": "q = (1/9, 0, 0)", "equivalent_wavevectors": 6, "frequency_cm-1": 30, "speed_km_per_s": 5.4, "lifetime_ps": 48, "percent_of_heat": 11.8}, {"branch": 2, "at": "q = (1/9, 0, 0)", "equivalent_wavevectors": 6, "frequency_cm-1": 15, "speed_km_per_s": 2.9, "lifetime_ps": 90, "percent_of_heat": 6.1}, {"branch": 2, "at": "q = (1/9, 0, 1/3)", "equivalent_wavevectors": 6, "frequency_cm-1": 24, "speed_km_per_s": 3.0, "lifetime_ps": 66, "percent_of_heat": 4.9}, {"branch": 3, "at": "q = (0, 0, 1/3)", "equivalent_wavevectors": 2, "frequency_cm-1": 32, "speed_km_per_s": 5.2, "lifetime_ps": 50, "percent_of_heat": 4.6}, {"branch": 2, "at": "q = (0, 1/9, 1/3)", "equivalent_wavevectors": 6, "frequency_cm-1": 24, "speed_km_per_s": 2.8, "lifetime_ps": 61, "percent_of_heat": 3.8}, {"branch": 1, "at": "q = (0, 1/9, 1/3)", "equivalent_wavevectors": 6, "frequency_cm-1": 23, "speed_km_per_s": 3.0, "lifetime_ps": 52, "percent_of_heat": 3.8}, {"branch": 3, "at": "q = (1/9, 0, 1/3)", "equivalent_wavevectors": 6, "frequency_cm-1": 42, "speed_km_per_s": 4.9, "lifetime_ps": 19, "percent_of_heat": 3.6}, {"branch": 2, "at": "q = (1/9, 1/9, 1/3)", "equivalent_wavevectors": 12, "frequency_cm-1": 31, "speed_km_per_s": 2.6, "lifetime_ps": 29, "percent_of_heat": 2.5}], "heat_capacity_weighted_anharmonic_linewidth_percent_of_frequency": 5.1, "cubic_forces_at_classical_thermal_displacements_percent_of_harmonic": 27, "four_phonon_percent_of_heat_carrying_phonons_scattering": 14, "tunnelling_percent_of_conductivity": 12}, "structure": {"cell": {"a": 7.652, "c": 18.526}, "sites": [["Mg", "3a", 0, 0, 0], ["Mn", "3a", 0, 0, 0.3753], ["In", "3a", 0, 0, 0.7607], ["In", "9b", 0.1625, 0.8375, 0.2144], ["S", "3a", 0, 0, 0.1342], ["S", "3a", 0, 0, 0.6238], ["S", "9b", 0.1525, 0.8475, 0.4642], ["S", "9b", 0.1768, 0.8232, 0.9613]], "relaxed_in": "r²SCAN", "starting_structure": "a calculated one from the Alexandria database"}, "ground_state": {"method": "r²SCAN", "program": "dft", "energy_above_hull_meV_per_atom": 18, "magnetic_order": "antiferromagnetic"}, "notes_on_the_results": {"notes": ["The force constants were fitted to the forces in 50 randomly displaced supercells, without the long-range forces of Born charges, which couldn't be calculated.", "The forces are those of the antiferromagnetic state that was calculated, at 0 K. Its spins then have less symmetry than the crystal, so the fit averages the force constants over their domains, and misses the harmonic forces by 1.5%. Heat that the spins carry is left out, and so is their scattering of phonons. That scattering would lower the lattice's part, above all where the spins are disordered. In our test at 300 K, MnF₂, MnO and MnTe, and NiO and Fe₂O₃ with a U, came out at 0.7 to 1.4 times their measured conductivities, but Cr₂O₃ at 3.4 times.", "The conductivity would be 15% higher without four-phonon scattering, and unchanged in the relaxation-time approximation.", "Our own correction for the longest sound waves, which phono3py's mesh samples poorly, gives 17% of the conductivity.", "The grains' walls are taken to scatter every phonon. The conductivity in grains includes 0.30 W/(m K) of tunnelling, which was calculated again with the walls' scattering added to the modes' widths. The values by axis within one grain include tunnelling.", "Tunnelling isn't calculated again for the mean values without four-phonon scattering and with one isotope of each element, but is held at 0.30 W/(m K).", "By the fitted force constants, the lowest optical mode at Γ is 55 cm⁻¹, moving the atoms mostly perpendicular to c, with 87% of its kinetic energy on In (87% on In2) and 13% on S; and the lowest mode of the waves that double the cell, at q = (0, 0, 3/2), is 44 cm⁻¹, moving the atoms mostly perpendicular to c, with 74% of its kinetic energy on In (66% on In2) and 24% on S. A mode can be low because its atoms are heavy, so these shares needn't show which atom is held most loosely.", "At 600 K its phonons are strongly damped. Heat then also shifts their frequencies, which is left out, and can change the value by a third or more.", "A separate calculation of its harmonic spectrum, by frozen waves, found no imaginary mode at its own wavevectors.", "The remaining notes are on the crystal's structure and ground state.", "Without a U, the gap in r²SCAN of a compound with moments on an open d shell can be several times too narrow."]}, "run_times": {"this_property": ["Drawing of randomly displaced supercells: 3 s on 4 vCPUs (AMD EPYC).", "r²SCAN single point, 54 runs (spin-polarised): from 65 s (84 atoms, 12 k-points) to 5.3 min (140 atoms, 16 k-points) on 16 vCPUs (AMD EPYC), summing to 2.4 h.", "PBEsol+U single point, 2 runs (28 atoms, 18 k-points, spin-polarised): 24 to 28 s each on 4 vCPUs (AMD EPYC).", "PBEsol+U single point, 2 runs (28 atoms, spin-polarised): 22 s (72 k-points) and 23 s (64 k-points) on 16 vCPUs (AMD EPYC).", "PBEsol+U search for the lowest filling of the orbitals (28 atoms, 4 k-points, spin-polarised, light settings): 19 s on 4 vCPUs (AMD EPYC).", "PBEsol+U relaxation (28 atoms, 36 k-points, spin-polarised, 5 steps): 37 s on 16 vCPUs (AMD EPYC).", "PBEsol+U single point with band energies, 2 runs (28 atoms, 72 k-points, spin-polarised): 29 s (bands at 5 k-points) and 88 s (bands at 96 k-points) on 16 vCPUs (AMD EPYC).", "phono3py and FourPhonon, phonon Boltzmann transport with three-phonon scattering and randomly sampled four-phonon processes, after a fit of force constants to given forces (14 atoms, 729 three-phonon q-points): 5.4 min on 16 vCPUs (AMD EPYC).", "Together these used 41 vCPU-hours."]}}